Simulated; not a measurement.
{"fragment": "C2H2", "formula": "C2H2", "face": "D0₂₃-ZrAl₃(110)", "about": "Part of a network of reactions for the thermal atomic layer deposition of ZrAl3 on itself. The slab was cut from the crystal at rev-vdW-DF2's lattice (a = 4.007, c = 17.296 Å), and is 8.6 Å thick, with its lowest 57% of atoms held and Al outermost. In rev-vdW-DF2 it had the lowest surface energy of 26 endings of 5 low-index faces that aren't polar, each in its smallest cell, at chemical potentials midway between those of the film's equilibria with its two neighbouring solids. In rev-vdW-DF2's tests of this slab with Cl, CO and an adatom, a finer k-mesh than the energies' moved an energy of adsorption by up to 0.03 eV (1.9%), a wider cell (where the site was the same) by 0.01 eV (0.7%), and more held layers by 0.05 eV (3.6%), where the percentages are of those energies' mean size. The film is taken to be this form of the crystal, though it may grow in another, or be amorphous.", "method": "Plane-wave PAW DFT. rev-vdW-DF2 made the structures and vibrations, from starts that learned potentials proposed, and r²SCAN+rVV10, optB88-vdW and RPBE are single points on those structures. optB88-vdW is close kin to rev-vdW-DF2, so their agreement shows little, and RPBE has no dispersion, so it binds large fragments too weakly. A star marks what is adsorbed. Each fragment is alone in its cell on a clean face, where a film that grows is crowded and rough. Energies are electronic, with no zero-point energy unless they say so. The slab is Al66Zr18, with its lowest 48 atoms held, in a cell of 1.47 nm² by 22.5 Å, with a dipole correction. Its k-mesh is 2×2 shifted for structures and 3×3 shifted for energies, which are extrapolated from a Gaussian smearing of 0.2 eV. Each energy had a search for lower electronic states. rev-vdW-DF2's also tested for a magnet, and the other methods have spin only where it found one. Free molecules and solids were relaxed in rev-vdW-DF2 too, in cells and meshes of their own, and each method has one cutoff for them and the slab. Atoms count as bonded within 1.22 times the sum of their covalent radii plus 0.1 Å, and hollows of different stacking aren't told apart. Wavenumbers are with the slab held still, so by the reduced mass the stretch of a bond to one of its atoms is too low, by up to about half where that atom is much the lighter.", "search": "The learned potential PET-MAD relaxed 40 starts, which were made by docking it at random sites. It then tried 16 changes to the lowest. Another learned potential relaxed 96 more starts. DFT relaxed 4 of the proposed structures.", "known_errors": ["Against 9 binding energies of H, O and small molecules on Ru, Rh and Ir, derived from measurements, the mean absolute error was 0.33 eV (29% of the mean size) in rev-vdW-DF2, 0.49 (43%) in r²SCAN+rVV10, 0.33 (29%) in optB88-vdW and 0.29 (25%) in RPBE. In rev-vdW-DF2, all of them were too strong. RPBE's error is mostly that of NH₃ and two alkanes, which it binds too weakly or not at all. In rev-vdW-DF2, 7 differences between them of over 0.2 eV (0.61 on average) were 25% off, and 100% had the right sign. So rev-vdW-DF2 missed our pass mark (0.2 eV and 25%, with differences under 50% off and 85% right in sign). Trends between faces are barely tested. No measured case had a halogen, a precursor or a large ligand, or was on Mo or a compound.", "A random 75 early fragments were searched again, about three times as hard and from another seed. In rev-vdW-DF2 that found a state over 0.1 eV lower (3% of a mean formation energy) in 6 of them, by at most 0.8 eV. The larger ones among them had had about 50 to 65 starts on PET-MAD, where later ones have 112."], "adsorption_energy_eV": {"reaction": "C2H2(g) → C2H2*", "rev-vdW-DF2": -2.53, "r²SCAN+rVV10": -2.78, "optB88-vdW": -2.47, "RPBE": -1.86, "range": "0.92 eV, 38% of their mean size (0.31 eV without RPBE)", "signs": "agree"}, "formation_energy_eV": {"reaction": "2 CH4(g) → C2H2* + 3 H2(g)", "rev-vdW-DF2": 1.98, "r²SCAN+rVV10": 2.13, "optB88-vdW": 1.96, "RPBE": 2.68, "range": "0.72 eV, 33% of their mean size (0.17 eV without RPBE)", "signs": "agree"}, "desorption": {"about": "Whole, by detailed balance with an ideal gas, assuming that every collision sticks with no barrier, on 15 sites a nm². It may react sooner. The adsorbate's atoms vibrate harmonically on a rigid slab, with imaginary modes and those under 50 cm⁻¹ raised to that, which understates the entropy of what is loosely bound.", "°C": [200, 300, 400], "rev-vdW-DF2_zero_point_change_on_adsorbing_eV": 0.08, "free_energy_of_adsorption_at_10_Pa_eV": {"rev-vdW-DF2": [-1.26, -1.0, -0.74], "r²SCAN+rVV10": [-1.52, -1.26, -1.0], "optB88-vdW": [-1.21, -0.95, -0.69], "RPBE": [-0.59, -0.33, -0.07]}, "log10_rate_constant_per_s": {"rev-vdW-DF2": [-9.3, -4.7, -1.4], "r²SCAN+rVV10": [-12.0, -6.9, -3.3], "optB88-vdW": [-8.7, -4.2, -1.0], "RPBE": [-2.1, 1.2, 3.6], "range": [9.9, 8.1, 6.9], "range_without_RPBE": [3.3, 2.7, 2.3]}}, "in_rev-vdW-DF2": {"bonded": "C to 2 Al and 1 Zr (×2)", "bonds_to_the_slab_Å": {"C1–Al(s)": [2.06, 2.06], "C1–Zr(s)": [2.41], "C3–Al(s)": [2.06, 2.06], "C3–Zr(s)": [2.41]}, "own_bonds_Å": {"C1–H2": 1.1, "C1–C3": 1.5, "C3–H4": 1.1}, "bader_charge_e": -2.15, "bader_charges_e": {"C1": -1.1, "H2": 0.03, "C3": -1.1, "H4": 0.03}, "work_function_eV": {"clean": 4.21, "with_it": 4.06}, "d_band_centre_of_the_bonded_atoms_when_clean_eV": 1.24, "largest_move_of_a_slab_atom_Å": 0.33, "wavenumbers_cm-1": "229 347 456 482 490 772 891 946 974 1150 2954 2969", "poses_and_their_eV_above_it_on_the_structures_mesh": [["C to 2 Al and 1 Zr (×2)", 0.0], ["C to 1 Al and 1 Zr (×2)", 0.35], ["C to 2 Al and 1 Zr (×2)", 0.53], ["C to 1 Al and 1 Zr (×2)", 0.56]], "structure_Å": "C1 0.00 0.00 0.73; H2 -0.37 0.36 1.70; C3 1.07 -1.05 0.73; H4 1.44 -1.41 1.70; Zr(s) -0.89 0.87 -1.34; Al(s) 1.76 0.72 -0.07; Al(s) -0.69 -1.77 -0.07; Zr(s) 1.95 -1.92 -1.34"}, "run_times": ["a search for a fragment's poses with the learned potential PET-MAD (88 atoms): 219 s on 16 vCPUs (Intel Xeon).", "relaxations with a learned potential, and not DFT (88 atoms): 17 s on one shared H100.", "rev-vdW-DF2 relaxation of a slab, 5 runs (84 to 88 atoms): 34 to 132 s each on 16 vCPUs (AMD EPYC, Intel Xeon).", "rev-vdW-DF2 single point on a slab, with a search for lower electronic states, 3 runs (84 to 88 atoms): 20 to 526 s each on 16 vCPUs (AMD EPYC, Intel Xeon).", "r²SCAN+rVV10 single point on a slab, with a search for lower electronic states, 2 runs (84 to 88 atoms): 74 to 108 s each on 16 vCPUs (AMD EPYC, Intel Xeon).", "optB88-vdW single point on a slab, with a search for lower electronic states, 2 runs (84 to 88 atoms): 70 to 95 s each on 16 vCPUs (Intel Xeon).", "RPBE single point on a slab, with a search for lower electronic states, 2 runs (84 to 88 atoms): 25 to 51 s each on 16 vCPUs (AMD EPYC, Intel Xeon).", "rev-vdW-DF2 force constants of an adsorbate by finite differences in the DFT code (88 atoms): 608 s on 16 vCPUs (Intel Xeon)."]}